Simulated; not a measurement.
{"material": "amorphous SiO₂/largely crystalline HfO₂ with an oxide layer of 50% Li and 50% Sn, at 3.6×10¹⁴ cations/cm²", "family": "thinner and thicker dipole layers between amorphous silica and largely crystalline hafnia", "design": {"dopant": "Sn", "codopant": "Li", "share": 50, "cations": 4}, "added_cations_1e14_per_cm2": {"Li": 1.81, "Sn": 1.81}, "method": "Learned potentials made this structure. NEP89 quenched the two films, and PET-MAD relaxed them, and then, with every mass set to 25 u, melted the middle of the stack at 5000 K, held it at 3200 K for 4.5 ps, cooled it to 1400 K in 9 ps and then to 100 K, and relaxed it. r²SCAN at 500 eV (PAW, Γ point, dipole correction) then relaxed it for up to 12 steps, towards 0.12 eV/Å. Atoms tagged 0 stayed where the potentials put them, and those tagged 2 moved as one body. The undoped stacks' and crystalline oxides' values were calculated beforehand in the DFT code, with the same PAW files. A threshold shift is the vacuum step of a blank, which is the same stack with a layer of HfO₂, less this stack's. The blank's layer has as many cations as this one. What HSE06 adds to the blank is taken from a blank with eight. No cell was tested for whether bonds still join the silica to the hafnia.", "check_against_measurements": "At this dose the method failed its check. With La, Al and Y, mean shifts from the blank were 0.165 V off, where predicting no shift gives 0.166, though the three came out in the measured order. From the stack with no layer, which wasn't the check's zero, they were 0.05 V off. The measured values were interpolated or scaled from other doses, and the other elements and quantities are unchecked at this one. No measured shift was compared for Li. No measured shift was compared for Sn.", "limits": "There is no silicon channel, gate metal or fixed charge, and the layer was put at the interface by hand. The potentials have no explicit long-range electrostatics. PET-MAD's energies favour large dipoles more than r²SCAN's do, so it probably exaggerates differences between layers. The slab's free faces can set its gap. The melt's height is fixed by an assumed volume for each oxide, which the added thickness mostly repeats.", "note": "This is one small glass. Its step scatters from glass to glass by 0.6 to 1.2 V, depending on the layer, so only the mean of many is a prediction. A state's shares are as the DFT code divides it among the atoms, and another division would give other shares.", "zero_of_the_shifts": "The blank only adds HfO₂ to HfO₂, which should shift nothing, yet its vacuum step lies 0.21 ± 0.05 V from that of the stack with no layer, for an unknown cause. So the zero of these shifts is unsure by about that much, and those from the blank were mostly more negative than the measured ones.", "threshold_shift_of_all_cells_V": {"mean": -0.306, "standard_error": 0.077, "cells": 124, "mean_from_the_stack_with_no_layer": -0.094}, "r2SCAN": {"vacuum_step_hafnia_less_silica_eV": -1.846, "slab_gap_eV": 1.317, "highest_filled_state_shares": {"Si": 0.05, "O": 0.93, "Hf": 0.0, "Li": 0.02, "Sn": 0.0}, "lowest_empty_state_shares": {"Si": 0.03, "O": 0.52, "Hf": 0.09, "Li": 0.0, "Sn": 0.35}, "threshold_shift_V": 0.19, "largest_force_left_eV_per_angstrom": 0.469, "dopants": {"Li": {"effective_coordination_number": 2.77, "oxygen_bond_angstrom": 1.905, "share_of_its_oxygens_on_Si": 0.88, "share_of_its_oxygens_on_Hf": 0.25}, "Sn": {"effective_coordination_number": 4.64, "oxygen_bond_angstrom": 2.053, "share_of_its_oxygens_on_Si": 0.36, "share_of_its_oxygens_on_Hf": 0.73}}, "Si_O_Si_bridges": 43, "oxygens_on_one_Si": 10, "O_O_bonds": 0}, "structure_from_the_learned_potentials": {"cell_angstrom": [10.5, 10.5, 27.0], "elements": "Si O O Si O O Si O O O O O O O O O O O Si Si O Si O O O O Si Si O O Si O O Si Si O Si O Si Si O O O O Si Si O O O O O O O Si Si O O O Si Si Si O O Si O O O Si O O O Si O O O O Hf O O O O Hf O O O O Hf O O O O O O Hf O Hf O O Hf O O O O Hf Hf Hf Hf Hf O Hf Hf Hf Hf O Hf Hf Hf O Hf O O O O Hf O Hf O O O O O O O O O O Hf O O Hf O Hf O O O Li O Li O O O Sn Sn", "tags": "001001101000110110010000100110111011001001111000011011011100100101110101111211211112112222121222212212221121211121221122111221112212122211222112111111111", "positions_angstrom": [[9.808, 4.388, 5.881], [6.827, 3.411, 7.675], [9.64, 6.702, 12.019], [0.954, 9.727, 6.328], [6.502, 7.398, 5.332], [4.808, 6.792, 9.84], [3.002, 4.477, 9.036], [2.878, 5.903, 8.237], [8.599, 7.518, 9.674], [0.759, 0.532, 5.342], [5.803, 4.938, 5.884], [9.678, 7.114, 7.336], [4.75, 5.978, 12.521], [7.211, 0.162, 11.229], [9.866, 4.404, 7.496], [2.996, 8.379, 8.991], [8.936, 1.898, 11.872], [4.779, 7.23, 7.169], [6.358, 0.833, 6.316], [8.795, 0.454, 11.048], [8.28, 4.0, 5.486], [10.03, 7.358, 5.773], [0.396, 3.266, 5.388], [7.738, 0.859, 7.215], [5.993, 1.907, 9.594], [0.888, 8.255, 5.647], [6.811, 3.658, 6.078], [9.948, 7.033, 10.474], [2.205, 9.91, 11.078], [4.859, 0.7, 7.032], [0.038, 4.331, 8.965], [2.823, 7.337, 11.407], [6.242, 4.495, 10.096], [3.263, 0.778, 7.467], [5.868, 3.438, 9.013], [3.212, 4.862, 10.645], [3.914, 7.117, 8.512], [10.159, 9.804, 7.35], [5.966, 1.203, 11.054], [6.037, 6.415, 6.527], [4.265, 3.652, 8.494], [0.481, 3.514, 12.499], [6.027, 2.355, 12.213], [1.561, 3.774, 8.862], [3.99, 6.234, 11.139], [0.844, 1.93, 6.193], [7.196, 6.24, 7.686], [6.655, 10.052, 5.335], [10.175, 5.834, 5.206], [2.61, 2.028, 11.365], [0.068, 5.772, 9.68], [2.39, 1.992, 6.756], [0.606, 8.137, 10.288], [3.152, 0.758, 10.676], [7.415, 8.677, 5.729], [9.8, 9.96, 11.741], [9.731, 3.453, 10.061], [3.141, 0.842, 9.05], [9.21, 0.554, 7.862], [8.287, 7.394, 8.104], [0.829, 2.756, 13.967], [6.299, 2.237, 5.472], [8.869, 8.301, 5.085], [2.18, 8.425, 10.397], [10.222, 1.77, 7.393], [7.384, 6.629, 13.459], [8.493, 4.412, 12.36], [9.577, 3.367, 11.671], [7.6, 8.695, 7.372], [9.092, 0.55, 9.454], [2.43, 9.941, 6.996], [8.808, 5.889, 13.201], [4.219, 0.068, 16.058], [7.81, 5.599, 16.418], [5.961, 5.219, 18.28], [6.26, 8.973, 21.904], [6.22, 4.227, 16.57], [10.105, 7.854, 17.491], [2.762, 8.976, 21.906], [7.787, 3.056, 16.71], [6.148, 7.787, 18.049], [0.822, 9.865, 13.084], [2.21, 3.41, 14.549], [4.506, 6.57, 19.901], [2.678, 7.753, 17.206], [0.981, 1.181, 13.688], [4.505, 2.572, 21.478], [9.758, 6.534, 21.862], [1.008, 9.295, 20.092], [2.758, 3.721, 21.915], [10.071, 2.53, 17.582], [6.256, 1.279, 21.848], [10.064, 2.953, 14.924], [2.759, 10.41, 20.372], [1.0, 1.324, 19.892], [6.26, 10.41, 20.375], [4.504, 1.32, 19.892], [2.457, 2.442, 17.437], [9.76, 10.414, 20.378], [9.76, 8.978, 21.91], [9.757, 5.396, 18.233], [4.509, 9.293, 20.086], [8.009, 1.323, 19.896], [4.51, 7.826, 21.482], [9.556, 4.322, 16.308], [8.256, 1.351, 17.674], [1.006, 2.572, 21.482], [5.611, 6.322, 14.267], [6.253, 3.721, 21.905], [1.038, 6.515, 17.806], [8.023, 7.101, 17.686], [2.855, 4.029, 16.367], [8.011, 7.826, 21.483], [4.728, 7.741, 15.435], [6.256, 5.161, 20.381], [2.757, 5.162, 20.388], [4.542, 6.788, 17.657], [10.145, 8.923, 14.285], [1.009, 7.828, 21.487], [9.756, 1.282, 21.853], [1.057, 5.065, 16.396], [1.178, 10.163, 16.29], [2.778, 0.076, 18.368], [9.758, 5.164, 20.389], [8.012, 6.572, 19.9], [1.018, 1.07, 17.741], [8.54, 0.509, 15.963], [6.316, 0.602, 18.179], [8.009, 4.046, 20.095], [8.012, 9.295, 20.09], [6.22, 4.348, 14.497], [2.759, 6.533, 21.858], [4.462, 5.392, 16.057], [2.754, 1.279, 21.843], [1.008, 4.048, 20.1], [6.262, 6.531, 21.853], [9.636, 9.366, 16.088], [9.746, 0.002, 18.27], [4.504, 4.044, 20.09], [8.007, 2.575, 21.482], [9.756, 3.723, 21.914], [4.407, 1.128, 17.656], [9.582, 5.517, 14.533], [1.004, 6.575, 19.904], [4.642, 0.284, 11.142], [2.403, 3.644, 11.925], [4.768, 2.863, 16.695], [6.447, 4.304, 11.822], [2.858, 5.357, 18.242], [7.96, 8.352, 16.235], [2.435, 8.952, 13.849], [7.139, 2.295, 13.934], [3.045, 9.071, 15.677]]}, "structure_after_r2SCAN": {"cell_angstrom": [10.5, 10.5, 27.0], "elements": "Si O O Si O O Si O O O O O O O O O O O Si Si O Si O O O O Si Si O O Si O O Si Si O Si O Si Si O O O O Si Si O O O O O O O Si Si O O O Si Si Si O O Si O O O Si O O O Si O O O O Hf O O O O Hf O O O O Hf O O O O O O Hf O Hf O O Hf O O O O Hf Hf Hf Hf Hf O Hf Hf Hf Hf O Hf Hf Hf O Hf O O O O Hf O Hf O O O O O O O O O O Hf O O Hf O Hf O O O Li O Li O O O Sn Sn", "tags": "001001101000110110010000100110111011001001111000011011011100100101110101111211211112112222121222212212221121211121221122111221112212122211222112111111111", "positions_angstrom": [[9.808, 4.388, 5.881], [6.827, 3.411, 7.675], [9.65, 6.512, 11.93], [0.954, 9.727, 6.328], [6.502, 7.398, 5.332], [4.822, 6.788, 9.824], [2.996, 4.47, 9.012], [2.878, 5.903, 8.237], [8.624, 7.501, 9.672], [0.759, 0.532, 5.342], [5.803, 4.938, 5.884], [9.678, 7.114, 7.336], [4.731, 5.918, 12.486], [7.125, 0.003, 11.125], [9.866, 4.404, 7.496], [2.988, 8.38, 8.966], [8.816, 1.821, 11.796], [4.779, 7.23, 7.169], [6.358, 0.833, 6.316], [8.687, 0.335, 10.977], [8.28, 4.0, 5.486], [10.03, 7.358, 5.773], [0.396, 3.266, 5.388], [7.738, 0.859, 7.215], [5.98, 1.955, 9.75], [0.888, 8.255, 5.647], [6.811, 3.658, 6.078], [9.969, 6.977, 10.425], [2.169, 9.909, 11.03], [4.859, 0.7, 7.032], [0.052, 4.315, 8.918], [2.855, 7.339, 11.38], [6.221, 4.49, 10.158], [3.263, 0.778, 7.467], [5.873, 3.456, 9.037], [3.196, 4.855, 10.625], [3.914, 7.117, 8.512], [10.159, 9.804, 7.35], [5.957, 1.125, 11.136], [6.037, 6.415, 6.527], [4.265, 3.652, 8.494], [0.356, 3.407, 12.252], [6.203, 2.089, 12.481], [1.563, 3.734, 8.875], [3.989, 6.218, 11.099], [0.844, 1.93, 6.193], [7.196, 6.24, 7.686], [6.655, 10.052, 5.335], [10.175, 5.834, 5.206], [2.539, 2.031, 11.384], [0.134, 5.744, 9.646], [2.39, 1.992, 6.756], [0.623, 8.101, 10.396], [3.11, 0.78, 10.682], [7.415, 8.677, 5.729], [9.635, 9.811, 11.669], [9.591, 3.442, 9.897], [3.171, 0.848, 9.061], [9.21, 0.554, 7.862], [8.287, 7.394, 8.104], [0.575, 2.537, 13.656], [6.299, 2.237, 5.472], [8.869, 8.301, 5.085], [2.201, 8.415, 10.371], [10.222, 1.77, 7.393], [7.34, 6.594, 13.26], [8.368, 4.257, 12.291], [9.442, 3.29, 11.463], [7.6, 8.695, 7.372], [9.091, 0.563, 9.447], [2.43, 9.941, 6.996], [8.724, 5.811, 13.061], [3.986, -0.038, 15.731], [7.586, 5.312, 16.237], [5.69, 4.959, 17.945], [6.015, 8.732, 21.564], [5.946, 4.001, 16.238], [9.886, 7.678, 17.215], [2.516, 8.735, 21.566], [7.472, 2.675, 15.868], [5.981, 7.572, 17.825], [0.712, 9.624, 12.896], [1.835, 3.211, 14.39], [4.261, 6.329, 19.562], [2.468, 7.563, 16.96], [0.72, 0.969, 13.478], [4.259, 2.331, 21.138], [9.513, 6.293, 21.523], [0.763, 9.054, 19.753], [2.513, 3.48, 21.576], [9.714, 2.356, 17.169], [6.01, 1.038, 21.509], [9.59, 2.749, 14.415], [2.513, 10.169, 20.033], [0.755, 1.083, 19.553], [6.015, 10.17, 20.036], [4.259, 1.079, 19.552], [2.154, 2.273, 17.152], [9.514, 10.173, 20.039], [9.515, 8.737, 21.571], [9.52, 5.22, 17.919], [4.264, 9.052, 19.747], [7.763, 1.082, 19.557], [4.265, 7.585, 21.143], [9.379, 4.186, 16.116], [7.976, 1.081, 17.222], [0.76, 2.331, 21.143], [5.613, 6.332, 14.181], [6.008, 3.48, 21.566], [0.846, 6.374, 17.514], [7.848, 6.9, 17.428], [2.637, 3.861, 16.135], [7.766, 7.586, 21.143], [4.596, 7.629, 15.344], [6.011, 4.92, 20.042], [2.512, 4.921, 20.048], [4.382, 6.604, 17.378], [10.05, 8.549, 14.023], [0.764, 7.587, 21.148], [9.511, 1.041, 21.514], [0.824, 4.885, 16.147], [0.938, 9.968, 15.971], [2.513, -0.136, 18.007], [9.513, 4.923, 20.049], [7.766, 6.331, 19.561], [0.766, 0.859, 17.424], [8.312, 0.31, 15.443], [6.077, 0.469, 17.768], [7.764, 3.805, 19.756], [7.767, 9.054, 19.75], [6.281, 4.213, 14.154], [2.513, 6.292, 21.519], [4.356, 5.194, 15.652], [2.509, 1.038, 21.504], [0.762, 3.807, 19.761], [6.016, 6.29, 21.514], [9.381, 9.106, 15.724], [9.443, -0.194, 17.85], [4.258, 3.802, 19.751], [7.761, 2.334, 21.143], [9.51, 3.482, 21.575], [4.141, 0.964, 17.359], [9.434, 5.361, 14.402], [0.759, 6.334, 19.565], [4.575, 0.324, 11.249], [2.261, 3.677, 11.799], [4.471, 2.709, 16.416], [6.102, 4.288, 11.919], [2.665, 5.14, 17.873], [7.74, 8.046, 15.865], [2.334, 8.745, 13.652], [7.604, 2.608, 13.796], [2.836, 8.933, 15.489]]}, "run_times": ["melt and quench of 2 cells with the learned potential PET-MAD, 64 runs (153 atoms): 2,410 to 6,810 s each on 4 vCPUs (AMD EPYC, Intel Xeon).", "r²SCAN relaxation, 128 runs (153 atoms): 100 to 807 s each on 16 vCPUs (AMD EPYC, Intel Xeon).", "HSE06 single point, 4 runs (153 atoms): 536 to 932 s each on 16 vCPUs (AMD EPYC, Intel Xeon)."]}